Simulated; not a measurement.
{"formula": "RbAgCaCl4", "space_group": "P2_1/m", "property": "refractive index and optical absorption", "method": {"name": "r²SCAN+rVV10 by independent particles, moved to HSE06's gap, without excitons, local fields, phonons or spin–orbit coupling", "program": "dft", "known_error": "In our tests on 54 crystals with direct gaps over 1.2 eV, it missed the refractive index measured below the gap by 3% on average, while Abbe numbers were about a quarter too high, and absorption near the edge was often only half the measured."}, "notes": ["The onsets rest on HSE06's gap, which is too narrow in such halides, and leave out excitons, which lower a real edge and so take back part of that error. In our tests on five, that gap lay from 1.5 eV under the measured edge of absorption to 0.3 above it.", "The remaining notes are on the crystal's structure and ground state.", "r²SCAN+rVV10 puts Cu's and Ag's filled d levels too high, so such a compound's gap is typically 1 to 2 eV too narrow, and can close."], "structure": {"cell": {"a": 6.835, "b": 6.89, "c": 8.274, "beta": 97.53}, "sites": [["Rb", "2e", 0.1854, 0.25, 0.0551], ["Ag", "2e", 0.3687, 0.25, 0.6803], ["Ca", "2e", 0.8219, 0.25, 0.5481], ["Cl", "2e", 0.4514, 0.25, 0.3914], ["Cl", "2e", 0.694, 0.25, 0.8584], ["Cl", "4f", 0.0917, 0.5068, 0.7052]], "relaxed_in": "r²SCAN+rVV10", "starting_structure": "a calculated one from the Alexandria database"}, "values": {"refractive_index_at_long_wavelengths": 1.71, "electronic_permittivity": 2.93, "refractive_index_at_589_nm": 1.74, "refractive_index_at_589_nm_by_polarisation": {"along b": 1.71, "at 13° from c": 1.74, "at 20° from a": 1.76}, "birefringence_at_long_wavelengths": 0.046, "birefringence_at_589_nm": 0.049, "abbe_number": 42, "onset_of_direct_absorption_at_1_per_μm_eV": 5.1, "onset_above_band_gap_eV": 0.2, "onset_of_direct_absorption_at_10_per_μm_eV": 6.11, "direct_absorption_at_589_nm_per_μm": 0, "efficiency_of_an_ideal_solar_cell_0.5_μm_thick_by_direct_absorption_percent": 0.0}, "ground_state": {"method": "r²SCAN+rVV10", "program": "dft", "energy_above_hull_meV_per_atom": 70, "magnetic_order": "none"}, "notes_on_the_results": {"notes": ["Every transition is moved up by 0.99 eV, which makes the least direct gap 4.95 eV, as in HSE06. The band gap in HSE06 is 4.89 eV, and without phonons nothing is absorbed between the two.", "The transition across r²SCAN+rVV10's least direct gap, at Γ, is forbidden or nearly so: its Kane energy 2|p|²/m is under 0.01 eV. The first transition at that point whose mean Kane energy is 1 eV or more lies 2.23 eV higher.", "Some polarisation reaches 1 per μm at 5.03 eV, and at 5.33 eV all of them do, a spread of 0.30 eV. The first polarisation lies nearly perpendicular to the ab plane and the last at 8° from a, 87° apart.", "Up to 12 eV, the mean ε₂, smoothed by 0.1 eV, has peaks of 1.9 at 7.2 eV and 4.4 at 9.5 eV."]}, "run_times": {"this_property": ["HSE06 single point with band energies (14 atoms, 18 k-points, bands at 7 k-points): 25 s on 16 vCPUs (Intel Xeon).", "r²SCAN+rVV10 single point with independent-particle optics (14 atoms, 48 k-points, 145 bands, k·p interpolation between the k-points): 1.7 min on 4 vCPUs (Intel Xeon).", "r²SCAN+rVV10 single point with independent-particle optics (14 atoms, 48 k-points, 1 k-point for the optics, 44 empty bands): 53 s on 4 vCPUs (Intel Xeon).", "Together these used 17 vCPU-minutes."]}}